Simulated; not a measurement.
{"formula": "Sr5Ca2Sn3N2", "space_group": "Cmmm", "property": "orbital make-up of the electronic states", "method": {"name": "r²SCAN, with Löwdin's projections of the states", "program": "our DFT code", "known_error": "In our tests on 61 crystals, our DFT code and VASP agreed within 0.05 eV on a centre and 1 point on a share nine times in ten, but another choice of orbitals often changes a share by 10 to 60% of itself, and typically moves a centre by 0.1 eV, or by 0.3 for an early metal's d and 0.7 for a metal's p."}, "notes": ["Our DFT code projects the states on free atoms' orbitals, made orthogonal by Löwdin's method, and our own script averages over energy, so counts and shares are approximate.", "A shell's centre is the mean energy of the middle 80% of its filled states, over all its element's atoms, and its marks are the means around their 10% and 90% points. Its count includes its share of the bonds, so a formally empty shell has one too.", "What a shell has below the lowest energy that is counted, as in the 2s bands of N, O and F, is left out, so its count can be short.", "Energies are from the Fermi level, and states are counted down to −12 eV, or −17 for Sn 5s. A shell may have gaps between its marks, so its centre is a mean and needn't be a level. Weight in a distant band can pull a mark far out, and the centre too.", "Densities of states are of both spins, and are converged to about 5%, except beside narrow peaks and in dips. Those at the Fermi level are averaged over about 0.1 eV, so beside a steep edge they take in its tail.", "The rest of the states lies in shells that aren't named, such as most elements' outer s, or in no orbital, as between the atoms. Most metals' empty p shells aren't projected on, so their neighbours' counts and shares take in part of that weight.", "The empty d shells of Sr and Ca are projected on for the shares, and not for the counts.", "The d shells of Sr and Ca are wide enough to take in part of the neighbours' states, so their weight at the Fermi level can be too high.", "These states are calculated without spin–orbit coupling, which would split Sn 5p."], "caution": "The crystal's structure or ground state is in some doubt; see the notes after the results.", "values": {"filled_shells": {"Sn 5s": {"electrons_per_atom": 1.7, "centre_eV": -7.1, "lower_mark_eV": -8.7, "upper_mark_eV": -5.3}, "Sn 5p": {"electrons_per_atom": 3.8, "centre_eV": -1.75, "lower_mark_eV": -3.5, "upper_mark_eV": -0.7}, "N 2p": {"electrons_per_atom": 4.9, "centre_eV": -1.93, "lower_mark_eV": -2.8, "upper_mark_eV": -1.3}}, "states_at_the_fermi_level_per_eV_per_atom": 0.097, "mean_states_per_eV_per_atom_in_ranges_from_the_fermi_level": {"−1.5 to 0 eV": 0.53, "−0.3 to 0 eV": 0.092, "0 to 0.3 eV": 0.1, "0 to 1.5 eV": 0.29}, "shares_at_the_fermi_level_percent": {"Sn 5p": 50, "Sr 4d": 28, "Sn 5s": 6, "Ca 3d": 5, "N 2p": 4, "the rest": 6}, "states_at_the_fermi_level_per_eV_per_atom_of_its_element": {"Sr 4d": 0.066, "Ca 3d": 0.031, "Sn 5s": 0.024, "Sn 5p": 0.19, "N 2p": 0.025}}, "structure": {"cell": {"a": 4.876, "b": 25.664, "c": 5.291}, "sites": [["Sr", "2a", 0, 0, 0], ["Sr", "4i", 0, 0.198, 0], ["Sr", "4j", 0, 0.0965, 0.5], ["Ca", "4i", 0, 0.4036, 0], ["Sn", "2c", 0.5, 0, 0.5], ["Sn", "4j", 0, 0.2887, 0.5], ["N", "4i", 0, 0.1038, 0]], "relaxed_in": "r²SCAN", "starting_structure": "a calculated one from the Open Quantum Materials Database"}, "ground_state": {"method": "r²SCAN", "program": "our DFT code", "energy_above_hull_meV_per_atom": 5, "magnetic_order": "none"}, "notes_on_the_results": {"notes": ["Within 1.5 eV of the Fermi level the density of states, per eV and atom and averaged over about 0.1 eV, is highest (1.52) at −1.45 eV. It stays above half of that from −1.88 to −1.02 eV, which reaches beyond those 1.5 eV. Within 1.5 eV of the Fermi level it is lowest (0.079) at −0.10 eV.", "The remaining notes are on the crystal's structure and ground state.", "The ground state's bands, in r²SCAN, touch or overlap only slightly, and that functional can close a real gap."]}, "run_times": {"this_property": ["Our DFT code, r²SCAN single point with density of states, 2 runs (12 atoms, 448 k-points, 2,548-point k-mesh for the density of states): 73 to 74 s each on 16 vCPUs (AMD EPYC).", "Of these, the runs added for the analysis of the shells (methods run: r²SCAN) used 20 vCPU-minutes.", "Of these, the runs added for the analysis of the Fermi level (methods run: r²SCAN) used 19 vCPU-minutes.", "A calculation may also rest on runs that weren't added for it."]}}